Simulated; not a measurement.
{"formula": "MgCdTe2", "space_group": "Cm", "property": "second-order optical susceptibility", "method": {"name": "r²SCAN perturbation theory to third order, for the electrons at low frequency with the ions held, on the structure from r²SCAN+rVV10", "program": "The DFT code, with our own scripts for the figures over directions", "known_error": "In our tests on 17 crystals with gaps over 1.5 eV in r²SCAN, a main entry was typically 15% from the one measured with infrared light and at worst 3 times it, in NaNO₂, and small entries were far rougher."}, "notes": ["The response has local fields but no excitons, and keeps r²SCAN's own gap, which is about 2.1 eV on its k-mesh, though a mesh can miss the band edges.", "d is half of χ⁽²⁾, in Voigt's notation with x along a, y along b and z normal to both. Symmetry, and Kleinman's at low frequency, gives the entries that aren't listed, and all change sign in the inverted crystal.", "A powder's d is Kurtz and Perry's root mean square over orientations, which ignores phase matching. The largest d is a size, without its sign.", "The values leave out spin–orbit coupling.", "The remaining notes are on the crystal's structure and ground state.", "The gap in r²SCAN+rVV10 is typically 20 to 30% too narrow, by our tests.", "With spin–orbit coupling a gap in r²SCAN+rVV10 is usually too narrow, so it needn't be nearer the real one than the gap without."], "structure": {"cell": {"a": 15.197, "b": 4.586, "c": 7.92, "beta": 100.07}, "sites": [["Mg", "2a", 0, 0, 0], ["Mg", "2a", 0.2507, 0, 0.7508], ["Cd", "2a", 0.5011, 0, 0.5003], ["Cd", "2a", 0.7504, 0, 0.2471], ["Te", "2a", 0.065, 0, 0.6922], ["Te", "2a", 0.3123, 0, 0.4398], ["Te", "2a", 0.5613, 0, 0.1826], ["Te", "2a", 0.814, 0, 0.9322]], "relaxed_in": "r²SCAN+rVV10", "starting_structure": "a calculated one from the Alexandria database"}, "values": {"powder_d_pm_per_V": 24.2, "largest_d_with_pump_and_harmonic_polarised_alike_pm_per_V": 33.8, "light_polarised_for_that_d": "at θ = 59° from z and φ = 73° from x", "d_pm_per_V": {"d11": -30.3, "d32": 26.1, "d13": 17.2, "d12": 13.2, "d33": -12.8, "d31": -11.5}, "refractive_indices_for_light_polarised": {"at θ = 55° from z and φ = 0° from x": 2.45, "at θ = 35° from z and φ = 180° from x": 2.454, "along b": 2.468}, "miller_ratio_pm_per_V": 0.19}, "ground_state": {"method": "r²SCAN+rVV10", "program": "dft", "energy_above_hull_meV_per_atom": 2, "magnetic_order": "none"}, "notes_on_the_results": {"notes": ["Miller's ratio is the powder's d over the cube of the mean linear susceptibility. The run bounds its own numerical error at 0.01 pm/V in an entry of d."]}, "run_times": {"this_property": ["r²SCAN DFPT Raman tensors and χ⁽²⁾ with their ground state (8 atoms, 75 k-points, 320-point k-mesh for the density and further k-points of its own for the field's response): 13 min on 16 vCPUs (AMD EPYC)."]}}